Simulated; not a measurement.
{"formula": "Ba2Cu2P2Te2O13", "space_group": "C2/c", "property": "magnetic ordering temperature, exchange couplings and magnons", "method": {"name": "r²SCAN+U (U = 3 eV on Cu) fit to collinear orders' energies, with a classical Monte Carlo", "program": "The DFT code and UppASD 6.0.2", "known_error": "Our tests had too few crystals with such spins to give its error."}, "notes": ["These values belong to the calculated collinear order, which may well not be the real one, and another order would have others.", "The couplings are from the energies of collinear orders, with the relaxed crystal held. 23 runs were made, in cells of up to 84 atoms. The k-meshes have 8 to 18 points.", "Without a U, this fit gave KCuF₃ five times its measured temperature, so with spins on Cu its temperatures may be far too high.", "The model leaves out anisotropy, which can hold a collinear order against a small gain.", "The Curie–Weiss temperature is much rougher than an ordering temperature, and can have the wrong sign where couplings compete.", "A coupling's neighbours are the number of such pairs that an atom of its first site has, on average.", "With the same couplings, quantum spins S would have mean-field and Curie–Weiss temperatures (S + 1)/S times as large as these classical ones.", "With a U the couplings and magnons may still be too strong. Classical spins order too low, which can hide that in the temperature.", "An element's sites are numbered as they come in the structure.", "The values leave out spin–orbit coupling.", "The remaining notes are on the crystal's structure and ground state.", "In our tests on ten oxides and oxychlorides of divalent Cu, the gap in r²SCAN with a U missed measured ones by 0.4 eV on average, and was from 1.0 too narrow to 0.4 too wide.", "r²SCAN+U can choose the wrong magnetic order, or give one to a crystal that really has none."], "caution": "Some of these results are doubtful; see the notes after them.", "values": {"curie_temperature_K": null, "mean_field_temperature_K": null, "curie_weiss_temperature_K": -27, "model_keeps_the_order": false, "magnon_bandwidth_meV": null, "mean_spins_with_what_they_induce_μB": {"Cu1": 1.0, "Cu2": 1.0}, "chief_couplings": [{"pair": "Cu1–Cu2", "distance_Å": 5.34, "neighbours": 2, "spins": "opposed", "J_meV": -3.25}, {"pair": "Cu1–Cu2", "distance_Å": 6.17, "neighbours": 2, "spins": "opposed", "J_meV": 0.02}, {"pair": "Cu1–Cu2", "distance_Å": 9.4, "neighbours": 2, "spins": "opposed", "J_meV": 0.01}, {"pair": "Cu2–Cu2", "distance_Å": 5.4, "neighbours": 2, "spins": "parallel", "J_meV": -0.02}, {"pair": "Cu2–Cu2", "distance_Å": 6.46, "neighbours": 2, "spins": "parallel", "J_meV": -0.01}, {"pair": "Cu2–Cu2", "distance_Å": 9.2, "neighbours": 2, "spins": "parallel", "J_meV": -0.45}, {"pair": "Cu1–Cu1", "distance_Å": 5.89, "neighbours": 4, "spins": "parallel", "J_meV": 0.03}, {"pair": "Cu1–Cu1", "distance_Å": 9.22, "neighbours": 2, "spins": "parallel", "J_meV": -0.25}]}, "structure": {"cell": {"a": 17.677, "b": 7.352, "c": 9.201, "beta": 100.07}, "sites": [["Ba", "8f", 0.1438, 0.1304, 0.6072], ["Cu", "4c", 0.25, 0.25, 0], ["Cu", "4e", 0, 0.1919, 0.25], ["P", "8f", 0.1638, 0.334, 0.268], ["Te", "8f", 0.0587, 0.3453, 0.9291], ["O", "4e", 0, 0.7834, 0.25], ["O", "8f", -0.0001, 0.207, 0.4604], ["O", "8f", 0.1112, 0.1692, 0.2891], ["O", "8f", 0.1154, 0.4719, 0.163], ["O", "8f", 0.1411, 0.1866, 0.9297], ["O", "8f", 0.1966, 0.4157, 0.4177], ["O", "8f", 0.2315, 0.2585, 0.1996]], "relaxed_in": "r²SCAN+U (U = 3 eV on Cu)", "starting_structure": "a measured one from the Crystallography Open Database"}, "ground_state": {"method": "r²SCAN+U", "program": "dft", "energy_above_hull_meV_per_atom": 0, "magnetic_order": "ferrimagnetic"}, "notes_on_the_results": {"notes": ["They are fitted to E = −Σ J e·e over pairs of unit vectors, so a positive J favours parallel spins. There are 15 couplings, out to 9.4 Å, which take in those of longer bonds. Of the couplings, 7 are too small to tell from none, and taken as none. The fit misses the energies by 0.01 meV per spin, where those energies span 7.3 meV per spin. One of the orders lies 0.72 meV per spin below the calculated order.", "All of one atom's couplings add up to: Cu1 +6.05, Cu2 +5.48 meV. In such a sum each counts as positive where it favours this order. In the model, parallel spins lie 6.4 meV per spin above this order, with the structure held.", "Cooled in UppASD, the model ends in a spiral or canted state, 0.72 meV per spin below this order. That gain is 19.9% of the cooled state's energy. In that state the Cu2–Cu2 pairs at 9.20 Å that are parallel in this order have a mean cosine of −1.00, and the Cu1–Cu1 pairs at 9.22 Å that are parallel in this order have a mean cosine of −1.00.", "In a classical Monte Carlo (UppASD) the cooled state orders at 7.4 K, against 28 K in mean field. Since that state isn't the collinear order that was calculated, neither of its temperatures is given as a value. In one direction its order has next to no stiffness, since its layers or chains are hardly coupled or since couplings cancel, and a lone layer or chain of such spins never quite orders. So the Monte Carlo's figure is only an estimate: the temperature at which the order spreads across the finite sample that was simulated, or across one of its layers. Whether and where the real crystal orders would depend on its anisotropy and on quantum fluctuations, which are left out.", "The remaining notes are on the crystal's structure and ground state.", "Its opposed Cu moments are equal, as in an antiferromagnet, and it counts as ferrimagnetic only because no symmetry relates their sites."]}, "run_times": {"this_property": ["r²SCAN+U single point, 23 runs (spin-polarised): from 19 s (42 atoms, 18 k-points) to 67 s (84 atoms, 12 k-points) on 16 vCPUs, summing to 17 min.", "UppASD, classical Heisenberg Monte Carlo temperature scan with the model's ground state (4 spins and 24 couplings per cell, supercells of some thousands of spins): 63 s on 16 vCPUs (Intel Xeon).", "Together these used 4.9 vCPU-hours."]}}